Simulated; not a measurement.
{"formula": "K3NpF8", "space_group": "I4/mmm", "property": "relaxed structure and formation energy", "method": {"name": "r²SCAN+U (U = 1 eV on Np)", "program": "dft", "known_error": "On 18 oxides and halides of Np and Pu in our tests, each left out of the fit of its elements' energies, it missed measured formation enthalpies by 0.04 eV per atom on average, but, partly against estimated enthalpies, it put some halides 0.05 to 0.27 too low."}, "notes": ["A learned potential took the relaxation's first steps, and DFT finished it. No distortion of lower symmetry was looked for, except any that an order of spins or orbitals brings, so the crystal may be unstable against one.", "The values with spin–orbit coupling rest on a further run, with no atom moved and the spins started along c. All the others leave it out.", "The hull is built from a list of measured and predicted phases of these elements, in the same method. Most of those were relaxed by a learned potential and then loosely by DFT, which in a few left the potential's cell as it was.", "The energies of the metals with a U, and of O₂, F₂ and Cl₂, each have a shift that is fitted to measured formation enthalpies.", "In our tests on halides, partly against estimated enthalpies, the method favoured trivalent Np too much, by up to 0.25 eV per atom, which bears on the energy above the hull.", "A label such as K1 counts that element's sites, in the structure's order.", "The formation energy is relative to bcc K, Np's fitted energy and F₂'s fitted energy.", "Our list of phases has no other structure of this formula, so none was compared.", "The moments on neptunium are the spins alone, without the orbital moment, which opposes the spin and is usually as large or larger. The real moments on neptunium, and their order, may be quite different, or they may vanish.", "Neptunium has no stable isotope, so this crystal is radioactive.", "The formation energy isn't corrected for spin–orbit coupling.", "In our tests on NpO₂ and PuO₂, the gap in r²SCAN+U was 0.9 to 1.4 eV too narrow (against the measured gaps in McCleskey et al., J. Appl. Phys. 113, 013515, 2013).", "r²SCAN+U can choose the wrong magnetic order, or give one to a crystal that really has none."], "caution": "Some of these results are doubtful; see the notes after them.", "structure": {"cell": {"a": 5.911, "c": 11.651}, "sites": [["K", "2a", 0, 0, 0], ["K", "4d", 0, 0.5, 0.25], ["Np", "2b", 0, 0, 0.5], ["F", "16m", 0.2144, 0.2144, 0.3919]], "relaxed_in": "r²SCAN+U (U = 1 eV on Np)", "before_relaxation": {"source": "a calculated one, made by putting other elements into a structure from the Materials Project or the Crystallography Open Database and relaxing it with the learned potential PET-OMat", "space_group": "I4/mmm", "cell": {"a": 5.996, "c": 11.924}, "sites": [["K", "2a", 0, 0, 0], ["K", "4d", 0, 0.5, 0.25], ["Np", "2b", 0, 0, 0.5], ["F", "16m", 0.2123, 0.2123, 0.3928]]}}, "values": {"formation_energy_eV_per_atom": -3.373, "energy_above_hull_meV_per_atom": 0, "band_gap_eV": 1.61, "gap_is_direct": false, "least_direct_gap_eV": 1.64, "density_g_per_cm3": 4.13, "volume_Å3_per_atom": 16.96, "magnetic_order": "ferromagnetic", "kind_of_order_is_decided_in_this_method": false, "net_moment_μB_per_formula_unit": 2.0, "band_gap_with_spin_orbit_eV": 1.55, "dimensions_of_bonding": 3, "is_polar": false, "nearest_neighbours_Å": {"Np–F": 2.19, "K–F": 2.68}, "neighbours": {"K1": "8 F at 2.70 Å [distorted KF₈ cube]", "K2": "8 F at 2.68 Å [distorted KF₈ cube]", "Np": "8 F at 2.19 Å [NpF₈ cube]", "F": "1 Np at 2.19 Å and 3 K (2 at 2.68 and 1 at 2.70 Å)"}, "lowest_mixture_of_other_formulas": [{"formula": "K2NpF7", "space_group": "P2_1/c", "share_of_atoms": 0.833, "formation_energy_eV_per_atom": -3.426, "structure_is_by_analogy": true}, {"formula": "KF", "space_group": "Fm-3m", "share_of_atoms": 0.167, "formation_energy_eV_per_atom": -2.939, "structure_is_from": "the Materials Project"}], "energy_above_that_mixture_meV_per_atom": -28}, "notes_on_the_results": {"notes": ["The lowest orders that were compared lie within 1 meV per magnetic atom of each other, so in this method the crystal would order only below about 10 K, if at all, unless other pairs of spins couple more strongly.", "The relaxed crystal is itself among the listed phases, one from OQMD.", "The magnetic order is undecided, since the lowest states are too close to rank with confidence.", "Occupations of the f shells' natural orbitals, out of 1 for each spin, with U = 1 eV on Np: Np, majority 0.99 × 2, 0.19, 0.15 × 2, 0.11, 0.10 and minority 0.18, 0.12 × 2, 0.10, 0.07, 0.05 × 2. These 5f orbitals are found without spin–orbit coupling, which would mix them, so the real states are combinations of them.", "The electrons with a U may settle in several states, and this is the lowest that a search found in this cell.", "The band gap is indirect, from the zone-boundary point k = (0.5, 0.5, 0) to Γ. Both edges of the gap belong to the majority spin. The least direct gap within one spin lies at Γ. Here k is in the reciprocal axes of the conventional cell."]}, "run_times": {"relaxation_and_ground_state": ["r²SCAN+U single point, 11 runs: from 7 s (12 atoms, 75 k-points, spin-polarised, light settings) to 26 s (12 atoms, 75 k-points, spin-polarised) on 4 vCPUs, summing to 2.6 min.", "r²SCAN+U single point, 3 runs (spin-polarised): from 19 s (12 atoms, 75 k-points) to 52 s (24 atoms, 100 k-points) on 16 vCPUs (Intel Xeon), summing to 95 s.", "r²SCAN+U search for the lowest filling of the orbitals, 2 runs (12 atoms, 16 k-points, spin-polarised, light settings): 12 to 33 s each on 4 vCPUs (Intel Xeon).", "r²SCAN+U relaxation (12 atoms, 75 k-points, spin-polarised, 5 steps): 24 s on 16 vCPUs (Intel Xeon).", "r²SCAN+U single point with band energies (12 atoms, 200 k-points, bands at 51 k-points, spin-polarised): 12 s on 16 vCPUs (Intel Xeon).", "r²SCAN+U single point with band energies, 2 runs (12 atoms, spin-polarised): 30 s (32 k-points, bands at 12 k-points) and 40 s (200 k-points, bands at 14 k-points) on 4 vCPUs (Intel Xeon).", "r²SCAN+U+SOC single point with band energies (12 atoms, 32 k-points, bands at 12 k-points): 29 s on 16 vCPUs (Intel Xeon).", "Together these used 61 vCPU-minutes."]}}